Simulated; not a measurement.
{"step": "CH3C(C)C(C)CH3* + O* → CH3C(C)C(C)CH2* + OH*", "face": "Ru(10-11)", "about": "Part of a network of reactions for the thermal atomic layer deposition of Ru on itself. The slab was cut from the crystal at rev-vdW-DF2's lattice (a = 2.711, c = 4.276 Å), and is 6.5 Å thick, with its lowest 50% of atoms held. In rev-vdW-DF2 its surface energy is 10% above that of the lowest face that was tried, (0001). In rev-vdW-DF2's tests of this slab with Cl, CO and an adatom, a finer k-mesh than the energies' moved an energy of adsorption by up to 0.02 eV (1.0%), a wider cell (where the site was the same) by 0.008 eV (0.4%), and more held layers by 0.09 eV (4.8%), where the percentages are of those energies' mean size.", "method": "Plane-wave PAW DFT in our DFT code. rev-vdW-DF2 made the structures and vibrations, from starts that learned potentials proposed, and r²SCAN+rVV10, optB88-vdW and RPBE are single points on those structures. optB88-vdW is close kin to rev-vdW-DF2, so their agreement shows little, and RPBE has no dispersion, so it binds large fragments too weakly. A star marks what is adsorbed. Each fragment is alone in its cell on a clean face, where a film that grows is crowded and rough. Energies are electronic, with no zero-point energy unless they say so. The slab is Ru56, with its lowest 28 atoms held, in a cell of 0.93 nm² by 25 Å, with a dipole correction. Its k-mesh is 2×2 shifted for structures and 3×3 for energies, which are extrapolated from a Gaussian smearing of 0.2 eV. Each energy had a search for lower electronic states. rev-vdW-DF2's also tested for a magnet, and the other methods have spin only where it found one. Wavenumbers are with the slab held still, so by the reduced mass the stretch of a bond to one of its atoms is too low, by up to about half where that atom is much the lighter. Reactants and products are each at their lowest found, and apart, from runs that aren't among those timed here. Atoms count as bonded within 1.22 times the sum of their covalent radii plus 0.1 Å, and hollows of different stacking aren't told apart.", "search": "The learned potential PET-MAD began 18 scans and 40 guesses with the bonds half made, and refined the lowest, which it also tried at 24 other places. Another learned potential climbed from 32 copies of the lowest tops. DFT tried 2 of the lowest paths, and a lower one may exist. Moves between sites and conformers are taken to be faster than the step. One calculator jumped between all these structures, which is the likely cause of any warning on its trajectory's energy.", "known_errors": ["Against 15 barriers of small molecules on Ru, Rh, Ir and NiAl, derived from measurements (three are those of functionals that match molecular beams, one of them RPBE), the mean absolute error was 0.41 eV (46% of the mean size) in rev-vdW-DF2, 0.50 (55%) in r²SCAN+rVV10, 0.35 (39%) in optB88-vdW and 0.16 (18%) in RPBE. On average rev-vdW-DF2 put the 7 from the gas 0.56 eV (77%) too low, the 5 splittings on the surface 0.29 eV (31%) too low and the 3 recombinations 0.28 eV (22%) too high. In rev-vdW-DF2, 29 differences between them of over 0.2 eV (0.87 on average) were 58% off, and 86% had the right sign. So rev-vdW-DF2 missed our pass mark (0.2 eV and 25%, with differences under 50% off and 85% right in sign). RPBE met it. Trends between faces are barely tested. No measured case had a halogen, a precursor or a large ligand, or was on Mo or a silicide.", "A random 162 steps were searched again on PET-MAD alone, about three times as hard and from another seed. In rev-vdW-DF2 its top was over 0.1 eV lower (about 14% of a typical barrier) in 24, and that much higher in 11. Only 10 of the lower ones were converged saddles that lead to the products, and those were at most 0.5 eV lower.", "As a test of the program alone, VASP made r²SCAN+rVV10 single points on the same structures for 1099 steps of smaller fragments without spin. Its barriers differed from our DFT code's by a mean 0.004 eV (0.6% of their mean size), and by at most 0.03."], "outcome": "The top is a saddle that was converged on DFT's forces, with a negative curvature along its mode. DFT relaxations from its two sides gave the structures before and after it. Those could stop at 0.05 eV/Å, so either may be a shelf and no true minimum.", "top_above_the_reactants_eV": {"rev-vdW-DF2": 1.1, "r²SCAN+rVV10": 1.14, "optB88-vdW": 1.12, "RPBE": 1.23, "range": "0.13 eV, 11% of their mean size (0.04 eV without RPBE)"}, "reaction_energy_eV": {"rev-vdW-DF2": 0.68, "r²SCAN+rVV10": 0.63, "optB88-vdW": 0.74, "RPBE": 0.95, "range": "0.32 eV, 43% of their mean size (0.11 eV without RPBE)", "signs": "agree"}, "rates": {"about": "By transition-state theory, at kT/h over the highest in free energy of the top and the two sides, with no tunnelling, diffusion or count of equivalent paths. Where two fragments meet, a constant is per site, and is to be multiplied by both coverages. The adsorbate's atoms vibrate harmonically on a rigid slab, with imaginary modes and those under 50 cm⁻¹ raised to that, which understates the entropy of what is loosely bound.", "°C": [200, 300, 400], "forward": {"rev-vdW-DF2_zero_point_change_to_the_top_eV": -0.13, "rev-vdW-DF2_prefactor_over_the_top_at_300_°C_per_s": "1.8e+12", "log10_rate_constant_per_s": {"rev-vdW-DF2": [1.9, 3.7, 5.0], "r²SCAN+rVV10": [1.5, 3.4, 4.7], "optB88-vdW": [1.6, 3.5, 4.8], "RPBE": [0.5, 2.6, 4.0], "range": [1.4, 1.1, 1.0], "range_without_RPBE": [0.4, 0.3, 0.3]}}, "backward": {"rev-vdW-DF2_zero_point_change_to_the_top_eV": -0.08, "rev-vdW-DF2_prefactor_over_the_top_at_300_°C_per_s": "3.8e+12", "log10_rate_constant_per_s": {"rev-vdW-DF2": [9.0, 9.6, 10.0], "r²SCAN+rVV10": [8.0, 8.8, 9.3], "optB88-vdW": [9.4, 9.9, 10.3], "RPBE": [10.4, 10.8, 11.0], "range": [2.4, 2.0, 1.7], "range_without_RPBE": [1.4, 1.1, 1.0]}}}, "in_rev-vdW-DF2": {"apart": {"CH3C(C)C(C)CH3*": "C to 4 Ru (×2); C to 1 Ru (×2)", "O*": "O to 3 Ru", "CH3C(C)C(C)CH2*": "C to 4 Ru (×2); C to 1 Ru (×3)", "OH*": "O to 3 Ru"}, "along_the_path": {"before": {"eV_against_the_top_on_the_structures_mesh": -0.98, "parting_C3–H6_Å": 1.1, "forming_H6–O13_Å": 2.76, "bonded": "C to 4 Ru (×2); C to 1 Ru (×2); O to 3 Ru"}, "top": {"eV_against_the_top_on_the_structures_mesh": 0.0, "parting_C3–H6_Å": 1.56, "forming_H6–O13_Å": 1.11, "bonded": "C to 4 Ru (×2); C to 1 Ru; O to 3 Ru"}, "after": {"eV_against_the_top_on_the_structures_mesh": -0.05, "parting_C3–H6_Å": 2.0, "forming_H6–O13_Å": 1.0, "bonded": "C to 4 Ru (×2); C to 1 Ru; O to 3 Ru"}}, "at_the_top": {"bonds_to_the_slab_Å": {"C1–Ru(s)": [2.07, 2.08, 2.22, 2.23], "C7–Ru(s)": [2.34], "C8–Ru(s)": [2.11, 2.12, 2.15, 2.23], "O13–Ru(s)": [2.07, 2.11, 2.17]}, "own_bonds_Å": {"C1–C2": 1.47, "C2–C3": 1.4, "C2–C7": 1.47, "C7–C8": 1.45, "C7–C9": 1.5}, "bader_charge_e": -1.71, "bader_charges_e": {"C1": -0.56, "C2": -0.01, "C3": -0.16, "C7": -0.06, "C8": -0.55, "C9": 0.02, "O13": -1.0}, "work_function_eV": {"clean": 5.2, "with_it": 4.53}, "d_band_centre_of_the_bonded_atoms_when_clean_eV": -1.38, "largest_move_of_a_slab_atom_Å": 0.11, "wavenumbers_cm-1": "624i 103 142 189 223 265 285 291 319 351 357 416 452 543 559 575 582 623 676 775 939 951 966 992 1099 1113 1212 1251 1279 1347 1396 1413 1432 1533 2918 2973 3020 3029 3122", "structure_Å": "C1 0.00 0.00 0.89; C2 0.56 0.58 2.13; C3 1.07 -0.22 3.16; H4 0.63 -1.21 3.29; H5 1.50 0.24 4.04; H6 2.19 -0.86 2.28; C7 0.77 2.03 1.99; C8 0.06 2.70 0.93; C9 1.55 2.76 3.04; H10 2.55 2.33 3.19; H11 1.02 2.70 4.01; H12 1.66 3.82 2.78; O13 2.73 -1.25 1.39; Ru(s) 1.37 1.40 -0.18; Ru(s) 1.38 -1.34 -0.22; Ru(s) -1.30 1.36 0.01; Ru(s) -1.29 -1.37 0.05; Ru(s) 1.36 4.09 -0.25; Ru(s) -1.28 4.08 0.06; Ru(s) 3.64 0.01 0.04; Ru(s) 3.58 -2.73 0.04"}}, "run_times": ["a search for a fragment's poses with the learned potential PET-MAD (68 atoms): 679 s on 16 vCPUs (Intel Xeon).", "a search for a step's saddles with the learned potential PET-MAD (69 atoms): 1,090 s on 16 vCPUs (Intel Xeon).", "rev-vdW-DF2 search for a saddle and its ends in our DFT code, with the learned potential PET-MAD choosing the steps (69 atoms): 619 s on 16 vCPUs (AMD EPYC).", "rev-vdW-DF2 relaxation of a slab in our DFT code (56 atoms): 27 s on 16 vCPUs (AMD EPYC).", "rev-vdW-DF2 single point on a slab in our DFT code, with a search for lower electronic states, 3 runs (56 to 69 atoms): 19 to 386 s each on 16 vCPUs (AMD EPYC).", "r²SCAN+rVV10 single point on a slab in our DFT code, with a search for lower electronic states, 2 runs (56 to 69 atoms): 107 to 171 s each on 16 vCPUs (AMD EPYC).", "optB88-vdW single point on a slab in our DFT code, with a search for lower electronic states, 2 runs (56 to 69 atoms): 43 to 68 s each on 16 vCPUs (AMD EPYC, Intel Xeon).", "RPBE single point on a slab in our DFT code, with a search for lower electronic states, 2 runs (56 to 69 atoms): 29 to 36 s each on 16 vCPUs (AMD EPYC).", "searches for saddles and their ends with a learned potential, and not DFT (69 atoms): 19 s on one shared H100.", "rev-vdW-DF2 force constants of an adsorbate by finite differences in our DFT code, 3 runs (69 atoms): 509 to 1,020 s each on 16 vCPUs (Intel Xeon)."]}